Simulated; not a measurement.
{"material": "amorphous Sb₃₂Ga₂₈Te₄₀", "family": "selector and phase-change alloys", "design": {"base": "Sb", "second": "Te", "second_percent": 40, "third": "Ga", "third_percent": 28, "fourth": null, "fourth_percent": 0}, "nominal_atomic_percent": {"Ga": 28.0, "Sb": 32.0, "Te": 40.0}, "method": "One cell of this glass, which learned potentials quenched from the melt and DFT then relaxed. One cell's values scatter about the glass's. The melts were cooled under a load, which was chosen to bring six trial glasses near their measured densities. So fast a quench leaves more disorder than a real glass has, and the composition may really crystallise or unmix. VASP then calculated the cells in r²SCAN+rVV10 at one k-point, without spin. A cell counts as relaxed if no force is over 0.15 eV/Å. A learned potential proposes how the ions follow a strain or a field, and directions in which it slides are pinned. That can leave one cell's modulus a fifth too high. The moduli are Voigt's averages, an upper bound. Neighbours are counted within 0.4 Å of the sum of their covalent radii but not across four-membered rings, and their means are over the atoms. The mean bond length averages each kind of bond's median. The formation energy is from the elements' crystals and molecules, whose runs had their own cutoff and k-meshes, with no correction. The electrons' responses are plain r²SCAN's. The spectrum is of independent electrons on a finer mesh, with the empty bands raised by HSE06's shift. Tauc's line is fitted where α is 100,000 to 400,000 per cm. The index is at 1550 nm, from that spectrum alone. The index leaves out the defects' absorption, below the Tauc gap or under 0.25 eV in r²SCAN. A nearly gapless cell's index can be a fifth from the others'.", "check_against_measurements": {"summary": "Against measurements on chalcogenide films and glasses, this method's mean error, and its root-mean-square error in a change, were: density 3% low and 4% (32 cases, and 1 with no value); Young's modulus 14% low and 20% (32 cases); index 7% high and 11% (18 cases); dielectric constant κ 4% high and 24% (8 cases, and 2 with no value); Tauc gap 22% low and 29% (27 cases). Over amorphous materials of all sorts, they were 1% high and 2% for 50 bond lengths, and 1% high and 13% for 53 coordination numbers. Between like materials the Tauc gap did no better than predicting no change. There were too few cases to judge dielectric constant κ. No formation energy or thermal conductivity was compared.", "properties": {"density": {"bar": "met", "least_change_taken_as_resolved": "10%"}, "Young's modulus": {"bar": "missed, with an error in a change of 20%, against a bar of 13% and 44% for predicting no change", "least_change_taken_as_resolved": "22%"}, "refractive index": {"bar": "missed, with an error in a change of 11%, against a bar of 3.5% and 22% for predicting no change", "least_change_taken_as_resolved": "13%"}, "mean bond length": {"bar": "missed, with an error in a change of 2.7% among films, against a bar of 2% and 22% for predicting no change", "least_change_taken_as_resolved": "4%"}, "mean coordination number": {"bar": "missed, with an error in a change of 13% (15% among films), against a bar of 10% and 69% for predicting no change", "least_change_taken_as_resolved": "17%"}}, "failed": {"Tauc gap, between like materials": "an error in a change of 29%, against a bar of 9% and 24% for predicting no change"}}, "atoms_in_the_cell": {"Ga": 28, "Sb": 32, "Te": 40}, "density_g_per_cm3": 5.749, "youngs_modulus_gpa": 36.584, "mean_coordination": 3.22, "mean_bond_length_angstrom": 2.743, "formation_energy_ev_per_atom": -0.14, "bulk_modulus_gpa": 25.583, "shear_modulus_gpa": 14.499, "failures": [], "structure_from_the_learned_potential": {"cubic_cell_side_angstrom": 14.638, "positions_angstrom": {"Ga": [[8.689, 6.935, 10.233], [5.704, 14.3, 12.192], [1.725, 5.329, 6.534], [9.7, 0.37, 11.038], [2.721, 12.667, 14.135], [11.295, 13.957, 6.659], [13.939, 3.311, 11.512], [8.61, 9.231, 10.933], [9.315, 0.573, 14.62], [1.095, 3.802, 4.654], [14.245, 3.312, 0.795], [7.6, 9.019, 4.269], [11.612, 1.586, 2.809], [8.551, 10.966, 7.319], [2.691, 1.951, 13.506], [7.542, 1.5, 2.962], [14.536, 10.39, 3.151], [12.777, 8.351, 0.435], [5.668, 7.519, 7.84], [0.887, 6.943, 2.983], [7.064, 7.191, 1.078], [5.37, 7.735, 11.589], [9.498, 4.931, 4.282], [6.879, 14.576, 8.019], [5.203, 13.692, 1.419], [0.549, 13.051, 5.913], [10.57, 9.883, 3.172], [13.783, 13.796, 12.471]], "Sb": [[0.93, 6.993, 12.614], [11.796, 8.473, 8.855], [9.302, 6.701, 14.297], [6.005, 10.203, 7.897], [4.302, 1.365, 9.607], [4.955, 5.793, 0.299], [11.871, 10.679, 14.213], [9.061, 3.173, 14.199], [14.515, 6.038, 8.337], [3.879, 6.793, 5.874], [2.828, 9.402, 5.11], [3.649, 1.33, 5.824], [2.682, 3.143, 8.054], [12.822, 2.739, 9.118], [0.196, 1.23, 5.267], [0.917, 9.534, 11.158], [10.406, 4.197, 8.053], [3.504, 6.161, 2.967], [5.588, 3.46, 6.151], [0.525, 1.314, 8.113], [6.735, 2.519, 8.621], [12.688, 6.883, 12.881], [2.014, 12.891, 8.194], [4.57, 13.496, 6.955], [11.618, 0.123, 9.201], [2.827, 10.094, 7.892], [12.724, 9.458, 11.481], [1.2, 4.959, 10.638], [11.135, 5.966, 10.218], [9.317, 9.437, 13.504], [6.68, 9.767, 0.23], [0.279, 8.888, 8.475]], "Te": [[8.882, 2.784, 11.255], [10.599, 3.915, 2.108], [3.973, 8.164, 13.751], [11.145, 7.507, 2.282], [13.407, 12.8, 10.065], [9.824, 9.257, 5.695], [2.895, 0.298, 0.892], [11.463, 5.593, 5.879], [1.649, 12.252, 3.701], [7.576, 13.496, 10.385], [6.169, 10.148, 11.001], [8.233, 2.717, 5.217], [7.16, 13.56, 14.249], [7.205, 5.904, 12.242], [7.957, 6.303, 7.783], [13.854, 0.906, 1.712], [8.226, 10.856, 2.424], [11.011, 13.912, 13.055], [5.01, 2.291, 12.268], [12.39, 3.729, 13.571], [3.597, 12.866, 11.724], [8.702, 13.422, 6.272], [11.955, 1.625, 5.473], [6.573, 2.925, 1.012], [14.413, 8.41, 4.938], [1.8, 4.233, 14.378], [0.686, 8.82, 1.114], [0.161, 12.085, 14.121], [5.843, 14.376, 3.794], [4.13, 11.269, 1.301], [10.083, 10.861, 9.474], [5.567, 10.494, 4.96], [9.64, 14.517, 2.492], [12.821, 11.927, 6.261], [4.068, 6.59, 9.662], [13.935, 4.847, 2.978], [7.327, 6.472, 3.68], [0.814, 1.104, 11.782], [3.298, 3.413, 3.215], [12.301, 11.677, 2.48]]}}, "structure_relaxed_by_dft": {"cubic_cell_side_angstrom": 14.68, "positions_angstrom": {"Ga": [[8.569, 6.995, 9.926], [5.73, 14.279, 12.161], [1.478, 5.455, 6.588], [9.664, 0.413, 10.918], [2.688, 12.717, 14.197], [11.299, 14.07, 6.612], [13.996, 3.358, 11.636], [8.431, 9.225, 10.964], [9.387, 0.598, 14.52], [0.996, 3.924, 4.663], [14.336, 3.36, 0.808], [7.674, 8.861, 4.351], [11.736, 1.618, 2.748], [8.644, 10.86, 7.379], [2.709, 1.943, 13.526], [7.805, 1.586, 2.98], [14.607, 10.465, 3.32], [12.974, 8.582, 0.49], [5.64, 7.617, 7.863], [1.014, 7.026, 3.041], [7.225, 7.171, 0.961], [5.208, 7.806, 11.68], [9.641, 4.792, 4.375], [6.788, 14.493, 7.978], [5.229, 13.639, 1.323], [0.553, 13.228, 5.907], [10.558, 9.946, 3.217], [13.772, 13.943, 12.375]], "Sb": [[1.02, 7.078, 12.59], [11.745, 8.316, 9.171], [9.72, 6.917, 14.429], [6.074, 10.284, 7.957], [4.243, 1.468, 9.592], [5.38, 5.524, 14.538], [11.976, 10.986, 14.557], [9.014, 3.209, 14.152], [14.443, 6.243, 8.492], [3.749, 6.775, 5.976], [2.76, 9.419, 5.298], [3.907, 0.656, 5.117], [2.719, 3.383, 8.077], [12.945, 2.869, 9.152], [0.113, 1.325, 5.27], [0.743, 9.667, 11.309], [10.436, 4.142, 8.179], [3.633, 6.322, 3.106], [5.049, 3.105, 6.157], [0.609, 1.42, 8.106], [6.671, 2.42, 8.407], [12.811, 6.774, 13.236], [1.993, 13.102, 8.22], [4.587, 13.238, 6.904], [11.66, 0.267, 9.127], [2.716, 10.215, 8.078], [12.586, 9.286, 11.795], [1.203, 5.0, 10.654], [10.864, 5.813, 10.462], [9.55, 9.567, 13.431], [6.977, 9.848, 0.089], [0.146, 9.143, 8.562]], "Te": [[8.735, 2.78, 11.256], [10.628, 3.914, 2.079], [3.703, 7.83, 13.889], [11.239, 7.594, 2.266], [13.447, 12.974, 9.95], [9.939, 9.204, 5.703], [2.963, 0.304, 0.912], [11.508, 5.636, 6.061], [1.685, 12.329, 3.76], [7.576, 13.476, 10.359], [6.055, 10.231, 11.331], [8.319, 2.686, 5.287], [7.225, 13.568, 14.244], [7.221, 6.156, 12.357], [7.793, 6.211, 7.58], [14.061, 0.94, 1.803], [8.187, 10.815, 2.477], [10.993, 13.937, 12.886], [5.038, 2.235, 12.248], [12.396, 3.419, 13.676], [3.54, 12.924, 11.749], [8.738, 13.333, 6.327], [11.953, 1.732, 5.428], [6.568, 2.75, 0.973], [14.489, 8.416, 5.052], [1.874, 4.246, 14.405], [0.779, 9.027, 1.24], [0.079, 12.282, 14.104], [6.158, 14.255, 3.7], [4.133, 11.239, 1.207], [10.111, 10.79, 9.591], [5.642, 10.331, 5.116], [9.789, 14.547, 2.346], [12.877, 12.055, 6.281], [4.016, 6.676, 9.691], [13.943, 5.024, 2.9], [7.47, 6.366, 3.597], [0.875, 1.15, 11.763], [3.203, 3.565, 3.225], [12.35, 11.773, 2.718]]}}, "run_times": ["melt and quench on a learned NEP in LAMMPS, and an anneal on PET-MAD-S 1.6, 6 runs (100 atoms): 955 to 1,121 s each on 4 vCPUs (AMD EPYC).", "r²SCAN+rVV10 relaxation in VASP, 6 runs (100 atoms): 695 to 1,525 s each on 16 vCPUs (AMD EPYC).", "r²SCAN response to a field in VASP, 4 runs (100 atoms): 1,858 to 3,526 s each on 16 vCPUs (AMD EPYC, Intel Xeon).", "r²SCAN+rVV10 force constants in VASP, 4 runs (100 atoms): 500 to 783 s each on 16 vCPUs (AMD EPYC, Intel Xeon).", "r²SCAN+rVV10 elastic constants in VASP, 6 runs (100 atoms): 736 to 1,476 s each on 16 vCPUs (AMD EPYC, Intel Xeon).", "HSE06 levels in VASP, 4 runs (100 atoms): 152 to 283 s each on 16 vCPUs (AMD EPYC).", "r²SCAN optical spectrum in VASP, 4 runs (100 atoms): 439 to 689 s each on 16 vCPUs (AMD EPYC, Intel Xeon)."]}